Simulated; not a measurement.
{"formula": "HfTi2O6", "space_group": "C2/m", "property": "orbital make-up of the electronic states", "method": {"name": "r²SCAN, with Löwdin's projections of the states", "program": "our DFT code", "known_error": "In our tests on 61 crystals, our DFT code and VASP agreed within 0.05 eV on a centre and 1 point on a share nine times in ten, but another choice of orbitals often changes a share by 10 to 60% of itself, and typically moves a centre by 0.1 eV, or by 0.3 for an early metal's d and 0.7 for a metal's p."}, "notes": ["Our DFT code projects the states on free atoms' orbitals, made orthogonal by Löwdin's method, and our own script averages over energy, so counts and shares are approximate.", "A shell's centre is the mean energy of the middle 80% of its filled states, over all its element's atoms, and its marks are the means around their 10% and 90% points. Its count includes its share of the bonds, so a formally empty shell has one too.", "What a shell has below the lowest energy that is counted, as in the 2s bands of N, O and F, is left out, so its count can be short.", "Energies are from the valence-band top, and states are counted down to −12 eV. A shell may have gaps between its marks, so its centre is a mean and needn't be a level. Weight in a distant band can pull a mark far out, and the centre too.", "The shares of the highest filled and the lowest empty state are means over any states that are degenerate with them. Those within 0.3 eV can differ, since a flatter band nearby can outweigh that state.", "The rest of the states lies in shells that aren't named, such as most elements' outer s, or in no orbital, as between the atoms. Most metals' empty p shells aren't projected on, so their neighbours' counts and shares take in part of that weight.", "These states are calculated without spin–orbit coupling, which would split Hf 5d.", "The remaining notes are on the crystal's structure and ground state.", "In a wide-gap oxide of Ti, V, Nb, Ta, Mo or W, the gap in r²SCAN is typically 0 to 15% below the measured edge of absorption, by our tests."], "values": {"filled_shells": {"Hf 5d": {"electrons_per_atom": 1.5, "centre_eV": -3.09, "lower_mark_eV": -4.3, "upper_mark_eV": -1.1}, "Ti 3d": {"electrons_per_atom": 1.9, "centre_eV": -3.09, "lower_mark_eV": -4.5, "upper_mark_eV": -1.0}, "O 2p": {"electrons_per_atom": 4.9, "centre_eV": -2.17, "lower_mark_eV": -4.2, "upper_mark_eV": -0.5}}, "shares_within_0.3_eV_of_the_valence_band_top_percent": {"O 2p": 95, "Ti 3d": 2, "Hf 5d": 1, "the rest": 2}, "shares_within_0.3_eV_of_the_conduction_band_bottom_percent": {"Ti 3d": 89, "O 2p": 6, "Hf 5d": 3, "the rest": 1}, "shares_of_the_highest_filled_state_percent": {"O 2p": 95, "Ti 3d": 2, "the rest": 2}, "shares_of_the_lowest_empty_state_percent": {"Ti 3d": 90, "Hf 5d": 7, "O 2p": 2}}, "structure": {"cell": {"a": 9.82, "b": 3.623, "c": 6.628, "beta": 118.74}, "sites": [["Hf", "2a", 0, 0, 0], ["Ti", "4i", 0.1775, 0, 0.6224], ["O", "4i", 0.0216, 0, 0.704], ["O", "4i", 0.2775, 0, 0.3984], ["O", "4i", 0.3585, 0, 0.9076]], "relaxed_in": "r²SCAN", "starting_structure": "a calculated one from the Alexandria database"}, "ground_state": {"method": "r²SCAN", "program": "our DFT code", "energy_above_hull_meV_per_atom": 62, "magnetic_order": "none"}, "run_times": {"this_property": ["Our DFT code, r²SCAN single point with density of states (9 atoms, 8×8×8 k-mesh, 18×18×18 k-mesh for the density of states): 44 s on 16 vCPUs (AMD EPYC)."]}}